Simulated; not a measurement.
{"formula": "Na2Hf(OH)6", "space_group": "R-3", "property": "spin–orbit splittings at the band edges", "method": {"name": "r²SCAN with spin–orbit coupling", "program": "dft", "known_error": "In our tests on 11 semiconductors with no atom heavier than tellurium, r²SCAN's split-off energies were typically 5% under the measured ones (in Carrier and Wei, arXiv:cond-mat/0403409), while its gaps are usually too narrow, and its spin splittings have had only one test against measurement (Sakano et al., arXiv:1205.3005)."}, "notes": ["The bands, and so the gap, were made self-consistent with spin–orbit coupling, with no atom moved.", "The crystal has an inversion, which with time reversal keeps every level twofold, so no band's spins are split.", "Coordinates of k are in the reciprocal axes of the conventional cell.", "The remaining notes are on the crystal's structure and ground state.", "The gap in r²SCAN+rVV10 is typically 20 to 30% too narrow, by our tests."], "values": {"r²SCAN_gap_without_the_coupling_eV": 5.4, "r²SCAN_gap_with_the_coupling_eV": 5.4, "valence_top_at": "near k = (0.08, 0.5, 0.33)", "conduction_bottom_at": "Γ", "valence_spin_splitting_meV": 0, "valence_spin_splitting_coefficient_α_eV_Å": 0, "conduction_spin_splitting_meV": 0, "conduction_spin_splitting_coefficient_α_eV_Å": 0}, "structure": {"cell": {"a": 5.913, "c": 14.005}, "sites": [["Na", "6c", 0, 0, 0.332], ["Hf", "3a", 0, 0, 0], ["O", "18f", 0.0037, 0.2966, 0.0819], ["H", "18f", -0.0266, 0.7034, 0.8499]], "relaxed_in": "r²SCAN+rVV10", "starting_structure": "a measured one from the Crystallography Open Database"}, "ground_state": {"method": "r²SCAN+rVV10", "program": "dft", "energy_above_hull_meV_per_atom": 11, "magnetic_order": "none"}, "notes_on_the_results": {"notes": ["Without the coupling, neither edge is a threefold level that lies clear of the other bands, so no split-off energy is given."]}, "run_times": {"this_property": ["r²SCAN single point, 2 runs (15 atoms): 7 s (4×4×4 k-mesh) and 10 s (7×7×7 k-mesh) on 4 vCPUs (AMD EPYC).", "r²SCAN single point with band energies, 3 runs (15 atoms, 4×4×4 k-mesh): from 6 s (bands at 33 k-points) to 12 s (bands at 81 k-points) on 4 vCPUs (AMD EPYC), summing to 24 s.", "r²SCAN+SOC single point with band energies (15 atoms, 4×4×4 k-mesh, with a search for the band edges over many further k-points): 7 s on 16 vCPUs (AMD EPYC).", "Together these used 4.6 vCPU-minutes."]}}